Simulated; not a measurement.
{"subject": "A step of wet etching: the Si–Si bond of Si(SiH₃)F₂–SiH₃, attacked in water by H₂O₂, as an oxidant, with 2 further water molecules", "context": "The cluster is a free molecule that stands for one site of silicon, with no lattice to hold it. The etchant is met in peroxide baths. Clusters and etchants are crossed systematically, so this needn't be a workable etch, and one step's rate isn't a film's etch rate.", "cluster_smiles": "F[Si:1](F)([SiH3])[SiH3:2]", "etchant_smiles": "[OH:3][OH:4]", "numbered_atoms": "1 is the centre, 2 leaves it, and 3 or an atom like it attacks, and parts from 4. Protons on N, O, S and halogens are free to move, so the names are of the starting forms.", "total_charge": 0, "method": {"search": "A learned potential (OrbMol-v2), with a correction for the solvent that we fitted to DFT, searched at random for the complexes, intermediates and saddles, with protons passing directly or by way of the other molecules. It kept only paths on which the named etchant breaks the named bond, though a water may bind the centre too, and which leave the cluster's other bonds whole. So an attack by another of the molecules, on another bond or on a capping group may be faster. Most of that search ran on a quicker network that we taught to copy the potential, which then refined the lowest. All structures are closed shells, so no path by way of radicals, or of the solid's own electrons and holes, was searched.", "structures_and_vibrations": "B3LYP-D4 in PySCF, in a C-PCM continuum of water with SMD's radii (but at least 2 Å for metals), then converged the lowest candidates, followed each saddle downhill to both its ends by relaxations in short steps, and gave the vibrations, by differences of its forces. Its basis is def2-SVP on H to F, and def2-TZVP on heavier atoms without the main groups' f functions, with diffuse functions on N, chalcogens and halogens. Every structure, vibration and energy here is from DFT or beyond. ", "energies": "Final energies are single points by PySCF, in the def2-TZVPD basis with density fitting, in SMD's continuum of water at 25 °C, with SMD18's radii for Br and I and at least 2 Å for each metal. Elements past Kr have def2's scalar-relativistic core potentials, and there is no other relativity, no spin–orbit coupling and no counterpoise correction. The second continuum is C-PCM, with 1.2 times the van der Waals radii (1.32 Å for H, and at least 2.4 Å for metals) and no surface tensions. The values in a vacuum are on the same structures. There most ions with two or more negative charges don't bind their last electrons, which only the basis holds in. CCSD(T) is a composite estimate of its basis limit in a vacuum, with ωB97M-V's solvation energy added: Hartree–Fock in quadruple zeta, MP2's correlation extrapolated from triple and quadruple zeta (both by PySCF), and Psi4's DLPNO-CCSD(T) less its local MP2 in triple zeta, with its normal cut-offs, but for a tight one on pairs and looser ones on triples. The bases are jun-cc-pV(n+d)Z for H, B to F and Al to Cl, cc-pwCVnZ for the d block, and aug-cc-pwCVnZ less its highest diffuse shell for the heavier p block, with core potentials from Cu on. The d block's outer cores and the heavier p block's d shells are correlated, and other cores are frozen. On 14 small reactions of ours, the local approximation was 0.014 eV (0.6% of their mean size) from canonical CCSD(T) on average, and at most 0.04 eV (3%), and bound every complex a little too weakly.", "charges_and_bond_orders": "Charges, Wiberg's bond orders (both in intrinsic atomic orbitals) and frontier levels are ωB97M-V's in SMD. Atoms are numbered by their lines in that point's own structure, and angles are in degrees.", "free_energies": "A free energy adds to each method's energy the zero-point and thermal terms of a rigid rotor and harmonic oscillator, with Grimme's free-rotor entropy for soft modes, at 1 mol/L. Each state is the lowest arrangement that was found for it, with no symmetry number or entropy of conformers, so values are for one bond. Changes of conformer and of hydrogen bonds, the moves of protons away from an intermediate's centre or within the reactants' and products' complexes, and a metal's uptake of water are all taken to be fast.", "barriers_and_rates": "The barrier is the largest rise in free energy along the path, from the separate reactants, their complex, or any intermediate that is reached before that rise's top. B3LYP-D4, with estimated thermal terms, judges which minima off the path are so reached. But where such a minimum seemed deep enough to raise the barrier, and its way in lay within about 30 kJ/mol of that top, ωB97M-V at 25 °C settles it for all methods. Every method's barrier is along the path that is lowest by ωB97M-V, which needn't be its own lowest. Rates are Eyring's, with no tunnelling or recrossing. The continuum is that of pure water at 25 °C at every temperature, which is a rough stand-in for a hot or concentrated bath, and its own entropy is counted in the energy. Bringing molecules together costs a gas's entropy here, so a barrier from the separate reactants probably grows too fast with temperature, by roughly 15 kJ/mol in 100 K, and these rates give no reliable activation energy."}, "known_errors": "These calculations missed their check against measurements, in every method. On 31 measured rates of molecules in water, ωB97M-V's barriers are 13 kJ/mol (17%) off on average, which is over a hundredfold in rate. It orders 49 of 53 clearly different pairs of molecules' rates rightly, but its differences are about as far off as the measured ones are large. Against 19 etch rates of Si, Ge and their compounds, each taken as one site's barrier, it's 27 kJ/mol (30%) off, and orders only 16 of 21 clear pairs rightly, so it doesn't predict selectivities. Its 22 activation energies are 30 kJ/mol (51%) too low on average. No molecule tested an oxidation, fluoride's attack on Si, or any bond of Si or Ge but Si–O, and nothing tested HfO₂, ZrO₂, a low-k film or any III–V compound but AlN. For Si–Si and Si–H bonds, ωB97M-V's barriers are 4 kJ/mol (5%) off on average against five etch rates of silicon, in baths with no oxidant. In our oxidations by peroxides, ωB97M-V is on average 14 kJ/mol (about 12% of the barrier) above CCSD(T) at 100 highest saddles whose O–O is over 1.7 Å, by up to 49, but on average level with it at 292 shorter ones. So a barrier with a long O–O is probably too high, and its choice between two mechanisms with unlike O–O lengths is unreliable. The products' complex is the lowest oxidised form that was found, which may lie further steps beyond the last saddle. In our own tests, three new searches in place of the one, with an earlier and less thorough way of following them up, moved 102 barriers by 4 kJ/mol (6%) on average, 13 of them by over 10, and by at most 26. Converging and vibrating the structures again in a triple-zeta basis on every atom moved 21 smaller cases' barriers by 1.2 kJ/mol (1.4%) on average, and by at most 4. The forces leave out the grid's response. Adding it, on a finer grid, moved 34 structures' free energies by 0.3 kJ/mol on average (0.4% of a typical barrier), and by at most 3.", "separate_reactants": {"about": "The zero of every level is the cluster alone at 1 mol/L, and the etchant together with its waters at 1 mol/L, each in the continuum. The etchant's waters are arranged as in a further search, for forms with fewer hydrogen bonds, whose softer vibrations lower the free energy. ", "cluster": {"centre": "Si2", "centre's_charge": 1.17, "centre's_neighbours": [{"atoms": "Si2–Si5", "group": "SiH₃, which leaves", "length_ang": 2.356, "bond_order": 0.94, "charge": 0.35}, {"atoms": "Si2–F1", "group": "F", "length_ang": 1.63, "bond_order": 0.62, "charge": -0.58, "hydrogen_bonds_accepted": 0, "angle_from_the_leaving_atom": 108}, {"atoms": "Si2–F3", "group": "F", "length_ang": 1.63, "bond_order": 0.62, "charge": -0.58, "hydrogen_bonds_accepted": 0, "angle_from_the_leaving_atom": 108}, {"atoms": "Si2–Si4", "group": "SiH₃", "length_ang": 2.356, "bond_order": 0.94, "charge": 0.35, "angle_from_the_leaving_atom": 120}], "highest_filled_eV": -9.652, "lowest_empty_eV": 0.825}, "etchant_with_its_waters": {"molecules": "H₂O₂ + 2 H₂O", "highest_filled_eV": -10.592, "imaginary_modes_counted_as_real_per_cm": ["34i"]}}, "mechanism": "oxidation in several steps", "lowest_path_found": [{"point": "the reactants' complex", "molecules": "Si₃H₆F₂ + H₂O₂ + 2 H₂O", "free_energy_at_25_C_kJ_per_mol": {"ωB97M-V": 24.7, "PBE0-D3(BJ)": 28.8, "r²SCAN-D4": 25.1, "LC-ωPBE-D3(BJ)": 28.7, "CCSD(T)": 31.2, "ωB97M-V in C-PCM": 26.5}, "energy_without_thermal_terms_by_ωB97M-V_kJ_per_mol": -31.7, "centre": "Si2", "centre's_charge": 1.15, "centre's_neighbours": [{"atoms": "Si2–Si5", "group": "SiH₃, which leaves", "length_ang": 2.353, "bond_order": 0.94, "charge": 0.37}, {"atoms": "Si2–F1", "group": "F", "length_ang": 1.641, "bond_order": 0.6, "charge": -0.6, "hydrogen_bonds_accepted": 0, "angle_from_the_leaving_atom": 107}, {"atoms": "Si2–F3", "group": "F", "length_ang": 1.637, "bond_order": 0.61, "charge": -0.58, "hydrogen_bonds_accepted": 1, "angle_from_the_leaving_atom": 110}, {"atoms": "Si2–Si4", "group": "SiH₃", "length_ang": 2.355, "bond_order": 0.94, "charge": 0.35, "angle_from_the_leaving_atom": 122}]}, {"point": "saddle 1", "what": "Between the two ends of its descents, Si2–O6 forms and H21 moves from O6 to O9.", "unstable_mode_per_cm": "352i", "that_mode_mostly_changes": ["O6–H21", "O9–H21"], "free_energy_at_25_C_kJ_per_mol": {"ωB97M-V": 45.7, "PBE0-D3(BJ)": 43.9, "r²SCAN-D4": 31.7, "LC-ωPBE-D3(BJ)": 47.0, "CCSD(T)": 59.5, "ωB97M-V in C-PCM": 53.7}, "energy_without_thermal_terms_by_ωB97M-V_kJ_per_mol": -16.4, "note": "By ωB97M-V, with the thermal terms, it lies under a neighbouring minimum, and so is no barrier from that side.", "centre": "Si2", "centre's_charge": 1.14, "centre's_neighbours": [{"atoms": "Si2–Si5", "group": "SiH₃, which leaves", "length_ang": 2.361, "bond_order": 0.91, "charge": 0.32}, {"atoms": "Si2–F1", "group": "F", "length_ang": 1.714, "bond_order": 0.48, "charge": -0.64, "hydrogen_bonds_accepted": 0, "angle_from_the_leaving_atom": 91}, {"atoms": "Si2–F3", "group": "F", "length_ang": 1.673, "bond_order": 0.56, "charge": -0.58, "hydrogen_bonds_accepted": 1, "angle_from_the_leaving_atom": 119}, {"atoms": "Si2–Si4", "group": "SiH₃", "length_ang": 2.354, "bond_order": 0.93, "charge": 0.34, "angle_from_the_leaving_atom": 126}, {"atoms": "Si2–O6", "group": "O(O)", "length_ang": 1.936, "bond_order": 0.4, "charge": -0.46, "hydrogen_bonds_accepted": 1, "angle_from_the_leaving_atom": 87}], "other_changing_bonds": [{"atoms": "O6–H21", "length_ang": 1.266, "bond_order": 0.37}, {"atoms": "O9–H21", "length_ang": 1.158, "bond_order": 0.47}]}, {"point": "intermediate 1", "what": "an adduct", "molecules": "Si₃H₇O₂F₂⁻ + H₃O⁺ + H₂O", "free_energy_at_25_C_kJ_per_mol": {"ωB97M-V": 50.3, "PBE0-D3(BJ)": 49.1, "r²SCAN-D4": 36.4, "LC-ωPBE-D3(BJ)": 52.8, "CCSD(T)": 64.0, "ωB97M-V in C-PCM": 61.7}, "energy_without_thermal_terms_by_ωB97M-V_kJ_per_mol": -16.5, "centre": "Si2", "centre's_charge": 1.15, "centre's_neighbours": [{"atoms": "Si2–Si5", "group": "SiH₃, which leaves", "length_ang": 2.364, "bond_order": 0.9, "charge": 0.31}, {"atoms": "Si2–F1", "group": "F", "length_ang": 1.726, "bond_order": 0.47, "charge": -0.65, "hydrogen_bonds_accepted": 0, "angle_from_the_leaving_atom": 90}, {"atoms": "Si2–F3", "group": "F", "length_ang": 1.68, "bond_order": 0.55, "charge": -0.58, "hydrogen_bonds_accepted": 1, "angle_from_the_leaving_atom": 119}, {"atoms": "Si2–Si4", "group": "SiH₃", "length_ang": 2.355, "bond_order": 0.92, "charge": 0.33, "angle_from_the_leaving_atom": 126}, {"atoms": "Si2–O6", "group": "O(O)", "length_ang": 1.877, "bond_order": 0.45, "charge": -0.49, "hydrogen_bonds_accepted": 1, "angle_from_the_leaving_atom": 87}]}, {"point": "saddle 2", "what": "Between the two ends of its descents, Si5–O6 forms, Si2–Si5 breaks, O6–O7 breaks, H19 moves from O8 to O7 and H20 moves from O9 to O8.", "unstable_mode_per_cm": "441i", "that_mode_mostly_changes": ["O8–H20", "O9–H20"], "free_energy_at_25_C_kJ_per_mol": {"ωB97M-V": 76.7, "PBE0-D3(BJ)": 67.8, "r²SCAN-D4": 46.0, "LC-ωPBE-D3(BJ)": 85.1, "CCSD(T)": 88.3, "ωB97M-V in C-PCM": 88.4}, "energy_without_thermal_terms_by_ωB97M-V_kJ_per_mol": 15.1, "centre": "Si2", "centre's_charge": 1.25, "centre's_neighbours": [{"atoms": "Si2–Si5", "group": "SiH₃, which leaves", "length_ang": 2.425, "bond_order": 0.79, "charge": 0.23}, {"atoms": "Si2–F1", "group": "F", "length_ang": 1.735, "bond_order": 0.46, "charge": -0.62, "hydrogen_bonds_accepted": 1, "angle_from_the_leaving_atom": 169}, {"atoms": "Si2–F3", "group": "F", "length_ang": 1.667, "bond_order": 0.56, "charge": -0.61, "hydrogen_bonds_accepted": 0, "angle_from_the_leaving_atom": 91}, {"atoms": "Si2–Si4", "group": "SiH₃", "length_ang": 2.365, "bond_order": 0.89, "charge": 0.28, "angle_from_the_leaving_atom": 99}, {"atoms": "Si2–O6", "group": "O(O)", "length_ang": 1.744, "bond_order": 0.62, "charge": -0.53, "hydrogen_bonds_accepted": 1, "angle_from_the_leaving_atom": 82}], "other_changing_bonds": [{"atoms": "Si5–O6", "length_ang": 2.784, "bond_order": 0.06}, {"atoms": "O6–O7", "length_ang": 1.504, "bond_order": 0.92}, {"atoms": "O7–H19", "length_ang": 1.721, "bond_order": 0.11}, {"atoms": "O8–H20", "length_ang": 1.226, "bond_order": 0.4}, {"atoms": "O9–H20", "length_ang": 1.193, "bond_order": 0.43}]}, {"point": "the products' complex", "molecules": "Si₃H₆OF₂ + 3 H₂O", "free_energy_at_25_C_kJ_per_mol": {"ωB97M-V": -523.4, "PBE0-D3(BJ)": -493.9, "r²SCAN-D4": -512.3, "LC-ωPBE-D3(BJ)": -508.2, "CCSD(T)": -527.4, "ωB97M-V in C-PCM": -526.4}, "energy_without_thermal_terms_by_ωB97M-V_kJ_per_mol": -588.3, "centre": "Si2", "centre's_charge": 1.61, "centre's_neighbours": [{"atoms": "Si2–Si5", "group": "SiH₃(O), which leaves", "length_ang": 3.15, "bond_order": 0, "charge": 1.03}, {"atoms": "Si2–F1", "group": "F", "length_ang": 1.623, "bond_order": 0.61, "charge": -0.57, "hydrogen_bonds_accepted": 1}, {"atoms": "Si2–F3", "group": "F", "length_ang": 1.624, "bond_order": 0.61, "charge": -0.59, "hydrogen_bonds_accepted": 0}, {"atoms": "Si2–Si4", "group": "SiH₃", "length_ang": 2.331, "bond_order": 0.92, "charge": 0.35}, {"atoms": "Si2–O7", "group": "O(Si)", "length_ang": 1.612, "bond_order": 0.77, "charge": -1.01, "hydrogen_bonds_accepted": 0}]}], "barrier": {"at_25_C_kJ_per_mol": {"ωB97M-V": 76.7, "PBE0-D3(BJ)": 67.8, "r²SCAN-D4": 46.0, "LC-ωPBE-D3(BJ)": 85.1, "CCSD(T)": 88.3, "ωB97M-V in C-PCM": 88.4}, "range_over_the_methods_kJ_per_mol": 42.4, "that_range_as_percent_of_ωB97M-V's_barrier": 55, "by_ωB97M-V_it_runs": "from the separate reactants to saddle 2", "its_parts_by_ωB97M-V_kJ_per_mol": {"energy_in_a_vacuum": 34.8, "the_continuum": -19.7, "zero_point_energy": 2.1, "thermal_enthalpy": -6.5, "minus_T_times_entropy": 65.9}, "the_same_rise_by_the_structures'_B3LYP-D4_kJ_per_mol": 77.6}, "rates": [{"celsius": 25, "barrier_by_ωB97M-V_kJ_per_mol": 76.7, "log10_of_the_rate_per_second_with_1_mol_per_L_of_etchant": {"ωB97M-V": -0.6, "PBE0-D3(BJ)": 0.9, "r²SCAN-D4": 4.7, "LC-ωPBE-D3(BJ)": -2.1, "CCSD(T)": -2.7, "ωB97M-V in C-PCM": -2.7}, "log10_of_the_dilute_rate_constant_from_the_separate_reactants_by_ωB97M-V_L_per_mol_s": -0.6}, {"celsius": 80, "barrier_by_ωB97M-V_kJ_per_mol": 88.7, "log10_of_the_rate_per_second_with_1_mol_per_L_of_etchant": {"ωB97M-V": -0.2, "PBE0-D3(BJ)": 1.1, "r²SCAN-D4": 4.3, "LC-ωPBE-D3(BJ)": -1.5, "CCSD(T)": -2.0, "ωB97M-V in C-PCM": -2.0}}], "net_reaction": {"about": "That bond's reaction with the neutral reagent, between separate molecules in the continuum with no explicit water, each at 1 mol/L but for water, which is pure. The path's own products may differ from these, as by taking up water. Against eight measured equilibria, ωB97M-V's net reactions are 28 kJ/mol (109%) too favourable for the four in which HF replaces a borate's OH, and 6 (47%) off on average for the rest.", "smiles": "F[Si](F)([SiH3])[SiH3] + OO >> F[Si](F)([SiH3])O[SiH3] + O", "free_energy_at_25_C_kJ_per_mol": {"ωB97M-V": -549.8, "PBE0-D3(BJ)": -523.6, "r²SCAN-D4": -539.0, "LC-ωPBE-D3(BJ)": -538.9, "CCSD(T)": -560.7, "ωB97M-V in C-PCM": -552.3}, "energy_without_thermal_terms_by_ωB97M-V_kJ_per_mol": -565.6}, "starts_in_the_search": 8645, "series": ["Si–SiH₃, with F or SiH₃ on the centre, in which what changes is the number of SiH₃ groups on the centre", "Si(SiH₃)–SiH₃, with H or F on the centre, in which what changes is the number of F groups on the centre", "Si(SiH₃)–SiH₃, with OH or F on the centre, in which what changes is the number of F groups on the centre", "MF₂ with two M′H₃ groups, one of which leaves, in which what changes is the elements M and M′", "Si(SiH₃)F₂–SiH₃ with each etchant"], "structures_ang": {"the separate cluster": ["F 0.910 0.989 1.767", "Si 0.670 0.075 0.439", "F 2.112 -0.649 0.212", "Si 0.292 1.518 -1.384", "Si -0.909 -1.588 0.980", "H 1.452 2.432 -1.536", "H -0.944 2.298 -1.127", "H 0.124 0.700 -2.611", "H -2.196 -0.929 1.316", "H -0.420 -2.374 2.141", "H -1.090 -2.474 -0.197"], "the reactants' complex": ["F 2.493 -1.426 1.965", "Si 1.453 -0.573 1.025", "F 0.919 0.541 2.098", "Si -0.306 -2.044 0.490", "Si 2.746 0.482 -0.634", "O -0.199 0.878 -0.635", "O -0.761 2.121 -0.181", "O -2.012 0.048 -2.416", "O -1.897 1.340 2.146", "H -0.024 -3.394 1.045", "H -0.428 -2.148 -0.986", "H -1.578 -1.538 1.062", "H 2.579 1.953 -0.557", "H 4.183 0.151 -0.428", "H 2.337 -0.016 -1.970", "H -0.857 0.568 -1.320", "H -1.232 1.850 0.655", "H -1.828 -0.872 -2.669", "H -1.987 0.542 -3.251", "H -1.102 0.947 2.543", "H -2.500 0.590 2.020"], "saddle 1": ["F 1.997 0.971 1.614", "Si 1.079 0.146 0.423", "F 0.450 1.597 -0.123", "Si 2.963 -0.624 -0.758", "Si -0.091 -1.042 2.095", "O -0.094 -0.704 -0.861", "O 0.215 -0.352 -2.232", "O -2.338 2.054 0.147", "O -2.488 -0.353 -0.784", "H 2.713 -1.892 -1.492", "H 4.081 -0.868 0.195", "H 3.436 0.397 -1.734", "H 0.886 -1.898 2.822", "H -1.192 -1.914 1.608", "H -0.662 -0.075 3.074", "H -2.708 2.749 -0.421", "H -0.038 0.591 -2.282", "H -1.369 2.149 0.074", "H -2.556 0.594 -0.414", "H -2.933 -0.948 -0.156", "H -1.351 -0.577 -0.794"], "intermediate 1": ["F 1.968 0.948 1.618", "Si 1.060 0.119 0.408", "F 0.434 1.588 -0.114", "Si 2.982 -0.589 -0.753", "Si -0.067 -1.090 2.099", "O -0.083 -0.721 -0.822", "O 0.228 -0.385 -2.202", "O -2.326 2.069 0.071", "O -2.531 -0.314 -0.759", "H 2.780 -1.850 -1.514", "H 4.098 -0.823 0.206", "H 3.452 0.454 -1.709", "H 0.926 -1.945 2.805", "H -1.173 -1.971 1.637", "H -0.629 -0.141 3.101", "H -2.658 2.742 -0.544", "H -0.071 0.541 -2.276", "H -1.351 2.139 0.036", "H -2.557 0.669 -0.419", "H -2.987 -0.876 -0.107", "H -1.491 -0.566 -0.761"], "saddle 2": ["F -2.190 -0.126 -0.679", "Si -0.968 0.885 0.024", "F -1.864 0.910 1.430", "Si -1.424 2.592 -1.547", "Si 0.923 1.906 1.148", "O 0.222 -0.332 -0.353", "O -0.109 -1.417 -1.339", "O 0.600 -3.631 -0.006", "O 1.521 -1.917 1.402", "H -2.874 2.932 -1.610", "H -1.010 2.150 -2.909", "H -0.678 3.845 -1.243", "H 1.994 2.329 0.197", "H 0.456 3.156 1.822", "H 1.597 1.095 2.207", "H 1.100 -1.177 0.882", "H -1.087 -1.328 -1.389", "H 1.277 -4.159 -0.464", "H 0.267 -2.953 -0.660", "H 1.124 -2.864 0.795", "H 1.125 -1.896 2.291"], "the products' complex": ["F 0.586 1.688 0.776", "Si 0.325 0.377 1.696", "F -0.046 1.080 3.112", "Si 2.211 -0.954 2.017", "Si -1.853 -1.303 0.162", "O 1.170 -0.626 -0.799", "O -1.048 -0.326 1.231", "O 0.167 0.888 -2.867", "O -1.255 2.633 -1.266", "H 2.466 -1.075 3.476", "H 1.959 -2.301 1.455", "H 3.385 -0.324 1.370", "H -1.125 -2.580 -0.008", "H -2.005 -0.615 -1.138", "H -3.186 -1.561 0.752", "H 0.817 -0.119 -1.571", "H -0.441 0.372 -3.418", "H -0.411 1.515 -2.368", "H 1.187 -1.550 -1.088", "H -2.150 2.316 -1.072", "H -0.752 2.463 -0.451"]}, "run_times": ["search by a learned potential (OrbMol-v2) plus a model of solvation, 4 runs (10 to 21 atoms): 17 to 1,053 s each on 16 vCPUs (AMD EPYC, Intel Xeon).", "convergence of saddles, with the descents to their ends, by B3LYP-D4 in C-PCM water, in PySCF, 3 runs (21 atoms): 797 to 1,883 s each on 8 vCPUs (AMD EPYC).", "relaxation of the lowest candidates by B3LYP-D4 in C-PCM water, in PySCF, 3 runs (21 atoms): 228 to 1,766 s each on 8 vCPUs (AMD EPYC).", "vibrations by B3LYP-D4 in C-PCM water, in PySCF, 5 runs (21 atoms): 286 to 577 s each on 16 vCPUs (AMD EPYC, Intel Xeon).", "def2-TZVPD single points in PySCF, in four functionals in SMD water, and in ωB97M-V also in C-PCM and a vacuum, 11 runs (3 to 21 atoms): 18 to 632 s each on 4 vCPUs (AMD EPYC, Intel Xeon).", "relaxation of the lowest candidates by B3LYP-D4 in C-PCM water, in PySCF, 5 runs (3 to 12 atoms): 17 to 227 s each on 4 vCPUs (AMD EPYC).", "vibrations by B3LYP-D4 in C-PCM water, in PySCF, 5 runs (3 to 12 atoms): 7 to 282 s each on 4 vCPUs (AMD EPYC).", "search by a learned potential (OrbMol-v2) plus a model of solvation, 2 runs (3 to 4 atoms): 10 to 60 s each on 4 vCPUs (AMD EPYC)."]}